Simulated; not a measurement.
{"formula": "Ti2NbSb2", "space_group": "Cmc2_1", "property": "relaxed structure and formation energy", "method": {"name": "r²SCAN", "program": "dft", "known_error": "On compounds other than oxides and halides in our tests, it missed measured formation enthalpies by 0.06 eV per atom and volumes by 1.6% on average. Its competing phases and elements may have used any of our builds. Put on one zero, their energies agreed within 0.13 meV per atom in nine of ten, but about one magnetic run in fifty ended in another state."}, "notes": ["A learned potential took the relaxation's first steps, and DFT finished it. No distortion of lower symmetry was looked for, except any that an order of spins or orbitals brings, so the crystal may be unstable against one.", "The values with spin–orbit coupling rest on a further run, with no atom moved and the spins started along c. All the others leave it out.", "The hull is built from a list of measured and predicted phases of these elements, in the same method. Most of those were relaxed by a learned potential and then loosely by DFT, which in a few left the potential's cell as it was.", "In our tests the cohesive energies of 22 transition metals missed by 0.4 eV per atom on average, and a compound carries its elements' errors in proportion.", "The states at the Fermi level are averaged over about 0.1 eV.", "A label such as Ti1 counts that element's sites, in the structure's order.", "The formation energy is relative to ω-Ti (lower in r²SCAN than its usual form), bcc Nb and rhombohedral Sb.", "Our list of phases has no other structure of this formula, so none was compared."], "caution": "Some of these results are doubtful; see the notes after them.", "structure": {"cell": {"a": 3.968, "b": 15.127, "c": 6.77}, "sites": [["Ti", "4a", 0, 0.0268, 0], ["Ti", "4a", 0, 0.1726, 0.3449], ["Nb", "4a", 0, 0.3662, 0.1613], ["Sb", "4a", 0, 0.2036, 0.9319], ["Sb", "4a", 0, 0.4518, 0.7783]], "relaxed_in": "r²SCAN", "before_relaxation": {"source": "a calculated one from the Alexandria database", "space_group": "Cmc2_1", "cell": {"a": 3.981, "b": 15.209, "c": 6.752}, "sites": [["Ti", "4a", 0, 0.0265, 0], ["Ti", "4a", 0, 0.1728, 0.3534], ["Nb", "4a", 0, 0.367, 0.166], ["Sb", "4a", 0, 0.2033, 0.9371], ["Sb", "4a", 0, 0.4504, 0.7785]]}}, "values": {"formation_energy_eV_per_atom": -0.424, "energy_above_hull_meV_per_atom": 91, "cohesive_energy_eV_per_atom": 4.6, "band_gap_eV": 0.0, "states_at_fermi_level_per_eV_per_atom": 0.79, "unenhanced_sommerfeld_coefficient_mJ_per_K2_per_mol_of_atoms": 1.87, "density_g_per_cm3": 7.06, "volume_Å3_per_atom": 20.32, "magnetic_order": "antiferromagnetic", "kind_of_order_is_decided_in_this_method": false, "net_moment_μB_per_formula_unit": 0.0, "formation_energy_with_spin_orbit_eV_per_atom": -0.423, "band_gap_with_spin_orbit_eV": 0.0, "states_at_fermi_level_with_spin_orbit_per_eV_per_atom": 0.79, "dimensions_of_bonding": 3, "is_polar": true, "nearest_neighbours_Å": {"Ti–Sb": 2.71, "Nb–Sb": 2.86}, "neighbours": {"Ti1": "5 Sb (1 at 2.71, 2 at 2.73 and 2 at 2.76 Å), 4 Ti (1 at 3.19, 1 at 3.21 and 2 at 3.48 Å) and 4 Nb (2 at 3.32 and 2 at 3.44 Å)", "Ti2": "5 Sb (2 at 2.77, 2 at 2.79 and 1 at 2.83 Å), 3 Nb (2 at 2.98 and 1 at 3.18 Å) and 2 Ti at 3.19 and 3.21 Å", "Nb": "5 Sb (1 at 2.86, 3 at 2.90 and 1 at 2.91 Å) and 7 Ti at 2.98 to 3.44 Å", "Sb1": "4 Ti (1 at 2.71, 2 at 2.79 and 1 at 2.83 Å) and 3 Nb (2 at 2.90 and 1 at 2.91 Å)", "Sb2": "6 Ti (2 at 2.73, 2 at 2.76 and 2 at 2.77 Å) and 2 Nb at 2.86 and 2.90 Å"}, "shortest_distances_of_other_pairs_Å": {"Sb–Sb": 3.69, "Nb–Nb": 3.97}, "lowest_mixture_of_other_formulas": [{"formula": "TiSb", "space_group": "P6_3/mmc", "share_of_atoms": 0.5, "formation_energy_eV_per_atom": -0.567, "structure_is_from": "the Materials Project"}, {"formula": "Ti3NbSb2", "space_group": "Immm", "share_of_atoms": 0.3, "formation_energy_eV_per_atom": -0.528, "structure_is_from": "our own calculations"}, {"formula": "Nb3Sb", "space_group": "Pm-3n", "share_of_atoms": 0.2, "formation_energy_eV_per_atom": -0.364, "structure_is_from": "the Materials Project"}], "energy_above_that_mixture_meV_per_atom": 91}, "notes_on_the_results": {"notes": ["The magnetic order is undecided, since the lowest states are too close to rank with confidence. Only some starts reach its moments, and DFT often gives such a metal moments that the real one lacks, so this one's may not be real."]}, "run_times": {"relaxation_and_ground_state": ["The learned potential PET-MAD, first guess at the structure, which DFT may not use (10 atoms): 13 s on 4 vCPUs (AMD EPYC).", "r²SCAN single point, 12 runs (10 atoms): from 13 s (200 k-points, light settings) to 33 s (162 k-points, spin-polarised, light settings) on 4 vCPUs (AMD EPYC), summing to 5.0 min.", "r²SCAN single point, 13 runs (spin-polarised): from 11 s (10 atoms, 162 k-points, light settings) to 2.2 min (20 atoms, 96 k-points, light settings) on 16 vCPUs, summing to 7.7 min.", "r²SCAN relaxation (10 atoms, 200 k-points, 5 steps): 13 s on 16 vCPUs (AMD EPYC).", "r²SCAN single point with band energies (20 atoms, 240 k-points, bands at 186 k-points, spin-polarised): 2.9 min on 16 vCPUs (AMD EPYC).", "r²SCAN single point with density of states (20 atoms, 54 k-points, 432-point k-mesh for the density of states, spin-polarised): 66 s on 16 vCPUs (AMD EPYC).", "r²SCAN+SOC single point with density of states (20 atoms, 54 k-points, 432-point k-mesh for the density of states): 2.5 min on 16 vCPUs (AMD EPYC).", "Together these used 4.2 vCPU-hours."]}}